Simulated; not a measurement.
{"film": "amorphous In–Zn oxide (In:Zn = 1:2)", "defect": "an added water molecule", "series": "Water molecules in amorphous In–Zn oxide (In:Zn = 1:2), from site to site", "method": "Plane-wave PAW DFT in our DFT code, at the one k-point (¼, ¼, ¼) and at the film's own fixed lattice. r²SCAN found the structures, with the middle of a smooth cutoff at 330 eV in the searches and then at 540 eV. HSE06, DD-PBE0 and HISS are single points at those structures, at 510 eV. DD-PBE0 has 1/ε∞ = 0.249 of exact exchange, by the film's calculated ε∞, and HISS is a double range-separated hybrid. An even number of electrons was relaxed without spin, and then tested for a lower magnetic state in r²SCAN, but not in the hybrids. \"HSE06, relaxed\" is no single point, but has each structure converged again in HSE06. At each charge DFT relaxed starting structures about the site. Where a first round of those gave a form of the wanted sort, with an even number of electrons, a learned potential proposed more. The lowest form of that sort was taken, which needn't be the lowest in the cell. Where hops were searched, it then settled, step by step, into any lower minimum that it reaches with its charge kept, either over less than 0.2 eV or, if that minimum is no hop away, by a way no higher than its lowest hop. The film wasn't annealed about it. Only the neutral molecule was searched, whole or split into two hydroxyls. For those, each H in turn was also tried on every O within 6 Å of the chosen one, so they needn't be neighbours. The first starts lay within about 3.5 Å of the chosen O, and were followed wherever they relaxed to. No dispersion correction was added, which would lower a molecule's energy in the film. Its turning and rattling are treated as harmonic vibrations, which is crude in a wide void. A formation energy counts from the free molecule at rest. The edges are from a 2×2×2 mesh through Γ. Electrons that spread over more than a quarter of the atoms are the band's, and give no value. Atoms' charges and spins, lengths and harmonic wavenumbers are r²SCAN's, the last with all but the defect's own atoms held. A free energy adds the ideal gases, those atoms' modes and an O₂'s spin states, less the chosen O's three modes for each O of the film that those atoms include or replace, and no other change in the film's vibrations or edges. To see whether the glass itself had relaxed, each of r²SCAN's forms was undone and relaxed, which can miss a gain. A form one hop away wasn't, and may include one. It's the end of a hop that was recorded, and others may end lower. In, Ga and Zn count as bonded to O, F or N within 2.65, 2.35 and 2.5 Å, and to Cl within 0.35 more. Two anions are bonded within 2.1 Å, or 2.3 with Cl. A metal's count of O leaves out an added O₂. Its bond to O is broken or made if it passes that length by 0.15 Å on both sides. Coordinates are in Å from the middle of the defect's anions, or from the O that has most of a lone hole, as are a form's distances to the chosen site and to other forms. The film's change leaves out any atom that is added or taken out, with its bonds.", "film's_making": "The film is modelled by 7 cubic, periodic and stoichiometric cells of 156 atoms, with no surface and no hydrogen of their own. A learned potential cooled each from a melt, at 10 K/ps from 1,900 to 700 K, at no pressure. 1 more of this film's cells was dropped for beginning to crystallise. r²SCAN relaxed the cells to zero pressure, though a cube keeps a shear stress of about 1 GPa, and aged them: it put a vacancy (neutral, and +2) or a proton at each O, or a hydride beside each metal atom, relaxed, undid that and relaxed again, and kept any form that was over 0.04 eV lower with no O–O or metal–metal bond. A wider search can still find lower ones. A sputtered or ALD film isn't made so, and its structure may differ.", "known_errors": "At 30 sites of ten such defects in three compositions, r²SCAN's search was repeated with up to twice the starts and other random shakes. Of their 55 forms, 51 kept their energy within 0.05 eV. The other four differed by 0.3 to 0.5 eV (20 to 35% of r²SCAN's mean gap), two each way, so a search can miss a lower form. In cells four times as large, relaxed again in r²SCAN at the lower cutoff and with no new search, 55 formation energies moved by 0.13 eV, and 39 levels by 0.12 (root mean squares; both about 9% of that gap). Those of charged added O, of two holes and of two trapped electrons moved by up to 0.5. At the same structures, 16 r²SCAN levels differed in VASP by 0.04 eV, and 47 formation energies by 0.08 (root mean squares; 3 and 6% of that gap).", "lab_check": "No energy or level of this defect in an amorphous film was compared with a measurement, so those and their trends with composition are unchecked. In crystals, the enthalpies of making Zn(OH)₂, GaOOH and In(OH)₃ from their metals' oxides and water vapour were compared with measured ones, at 298 K and with r²SCAN's harmonic modes. HSE06's were 20% off (0.14 eV for each H₂O; a root mean square), within our bar of 0.2 eV, DD-PBE0's 19%, HISS's 18% and r²SCAN's 6%. HSE06's changes between metals were off by 97% of the measured changes (0.2 eV), which misses our bar of 50%, mostly as it binds GaOOH's water too weakly. The other hybrids' were about as far off, and r²SCAN's by 25%.", "cell": {"atoms": "In24 Zn48 O84", "side_Å": 12.61, "film's_density_g/cm³": 6.17}, "site": "cell 6, site 150, an O that was chosen beside its cell's widest void", "cell's_gap_eV": {"r²SCAN": 1.11, "HSE06": 2.24, "DD-PBE0": 2.92, "HISS": 3.13, "HSE06, relaxed": 2.27}, "charges": [{"charge": "0", "starting_structures": "168", "it_is": "two hydroxyls", "its_anions": [{"atom": "O", "its_metals_(and_how_many_O_each_has)": "Zn at 1.99 Å (5 O), In at 2.18 Å (6 O), In at 2.36 Å (6 O)", "Bader_charge_e": -1.26}, {"atom": "O", "its_metals_(and_how_many_O_each_has)": "In at 2.20 Å (5 O), In at 2.21 Å (5 O), Zn at 2.46 Å (5 O)", "Bader_charge_e": -1.3}], "hydrogen": [{"nearest_O_Å": 0.969, "next_O_Å": 2.36, "between_those_O_Å": 3.31, "nearest_O's_metals": "Zn at 1.99 Å (5 O), In at 2.18 Å (6 O), In at 2.36 Å (6 O)", "other_H_Å": 5.256, "Bader_charge_e": 0.57}, {"nearest_O_Å": 1.002, "next_O_Å": 1.62, "between_those_O_Å": 2.59, "nearest_O's_metals": "In at 2.20 Å (5 O), In at 2.21 Å (5 O), Zn at 2.46 Å (5 O)", "other_H_Å": 5.256, "Bader_charge_e": 0.6}], "from_the_chosen_site_Å": 4.55, "film's_change": {"furthest_move": "In by 0.76 Å", "move_over_0.5_Å": "3 In, 2 O and 1 Zn", "bonds_broken": "2 In–O", "bonds_made": "3 In–O and 1 Zn–O"}, "its_own_atoms'_wavenumbers_cm⁻¹": [3668, 2959, 1160, 1063, 886, 793, 505, 412, 360, 325, 279, 242], "formation_energy_eV": {"r²SCAN": -1.56, "HSE06": -1.18, "DD-PBE0": -1.19, "HISS": -1.22, "HSE06, relaxed": -1.18}, "to_add_for_a_free_energy_eV": {"against": "0.01 bar of H₂O"}, "lowest_form_of_the_other_sort": {"it_is": "a whole molecule", "its_anions": [{"atom": "O", "its_metals_(and_how_many_O_each_has)": "In at 2.32 Å (6 O)", "Bader_charge_e": -1.25}], "hydrogen": [{"nearest_O_Å": 1.014, "next_O_Å": 1.58, "between_those_O_Å": 2.59, "nearest_O's_metals": "In at 2.32 Å (6 O)", "other_H_Å": 1.58, "Bader_charge_e": 0.63}, {"nearest_O_Å": 0.967, "next_O_Å": 2.34, "between_those_O_Å": 2.81, "nearest_O's_metals": "In at 2.32 Å (6 O)", "other_H_Å": 1.58, "Bader_charge_e": 0.6}], "from_the_chosen_site_Å": 2.94, "film's_change": {"furthest_move": "Zn by 0.37 Å", "bonds_broken": "1 Zn–O"}, "its_own_atoms'_wavenumbers_cm⁻¹": [3726, 2747, 1653, 952, 613, 524, 312, 238, 196], "formation_energy_eV": {"r²SCAN": -0.63, "HSE06": -0.31, "DD-PBE0": -0.33, "HISS": -0.45, "HSE06, relaxed": -0.31}, "to_add_for_a_free_energy_eV": {"against": "0.01 bar of H₂O", "100 °C": 0.82}}}], "two_hydroxyls_over_the_whole_molecule_eV": {"r²SCAN": -0.93, "HSE06": -0.86, "DD-PBE0": -0.87, "HISS": -0.77, "HSE06, relaxed": -0.87}, "note_on_the_runs": "A run of rough relaxations has up to four, with the time of all and the steps of the longest.", "run_times": ["rough r²SCAN relaxations of a search, in our DFT code, 46 runs (156 to 159 atoms): 70 to 2,264 s each on 4 vCPUs (AMD EPYC, Intel Xeon).", "relaxations with a learned potential, and not DFT (159 atoms): 6 s on one shared H100.", "r²SCAN relaxation and single point, in our DFT code, 2 runs (159 atoms): 216 to 218 s each on 8 vCPUs (AMD EPYC).", "single points in HSE06, DD-PBE0, HISS, with the search for lower states, in our DFT code, 2 runs (159 atoms): 36 to 37 s each on one H100.", "HSE06 relaxation and single point, in our DFT code, 2 runs (159 atoms): 20 to 31 s each on one H100.", "r²SCAN force constants by finite differences, in our DFT code, 3 runs (156 to 159 atoms): 316 to 1,165 s each on 8 vCPUs (Intel Xeon).", "the molecule H₂O in each method, with its modes, in our DFT code (3 atoms): 346 s on 8 vCPUs (Intel Xeon).", "r²SCAN relaxation and single point, in our DFT code (156 atoms): 10 s on one H200.", "single points in HSE06, DD-PBE0, HISS, with the search for lower states, in our DFT code (156 atoms): 33 s on one H200.", "HSE06 relaxation and single point, in our DFT code (156 atoms): 28 s on one H200.", "single points in r²SCAN, HSE06, DD-PBE0, HISS, with the search for lower states, in our DFT code (156 atoms): 98 s on one H200.", "single points in HSE06, with the search for lower states, in our DFT code (156 atoms): 31 s on one H200."]}